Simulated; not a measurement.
{"formula": "LaFeO3", "space_group": "Pnma", "property": "relaxed structure and ground state", "method": {"name": "PBE", "program": "VASP 6.6.1", "in_general": "The crystal is relaxed with density functional theory in VASP, a plane-wave PAW code, using PBE, a GGA functional, with spin. DFT starts from a learned potential's guess (PET-MAD or PET-OMat) where that lies near the starting structure, and from the starting structure too where the guess goes far. A few collinear magnetic orders are tried wherever a moment survives, and the relaxation keeps the starting symmetry unless such an order lowers it. All this is at 0 K, for perfectly ordered crystals, without zero-point energy, spin–orbit coupling, a Hubbard U or long-range dispersion forces. VASP gives the energies, forces and stresses, and our own optimiser moves the atoms and the cell, with the stress corrected for the finite cutoff."}, "structure": {"cell": {"a": 5.653, "b": 7.889, "c": 5.555}, "sites": [["La", "4c", 0.0426, 0.25, 0.4909], ["Fe", "4a", 0, 0, 0], ["O", "4c", 0.479, 0.25, 0.5812], ["O", "8d", 0.2093, 0.5433, 0.7109]], "relaxed_in": "PBE", "starting_structure": "a measured one from the Crystallography Open Database", "before_relaxation": {"space_group": "Pnma", "cell": {"a": 5.565, "b": 7.852, "c": 5.555}, "sites": [["La", "4c", 0.0289, 0.25, 0.4933], ["Fe", "4a", 0, 0, 0], ["O", "4c", 0.486, 0.25, 0.5741], ["O", "8d", 0.2173, 0.5394, 0.7182]]}}, "values": {"volume_Å3_per_atom": 12.39, "density_g_per_cm3": 6.51, "formation_energy_eV_per_atom": -2.401, "band_gap_eV": 0.7, "least_direct_gap_eV": 0.7, "magnetic_order": "antiferromagnetic", "net_spin_moment_μB_per_formula_unit": 0.0, "largest_atomic_spin_moment_μB": 3.56}, "measured": ["Measured at 275 K: a = 5.565 Å, b = 7.852 Å and c = 5.555 Å (Dixon et al., Journal of Solid State Chemistry, 2015; COD 1561805). The relaxed volume is 2.1% larger. In the measured cell, the relaxed fractional coordinates put every atom within 0.08 Å of its measured place."], "notes_on_the_results": {"notes": ["Relaxed LaFeO₃: space group Pnma, 20 atoms in the primitive cell, 12.39 Å³ per atom, 6.51 g/cm³", "Neighbours: La has 8 O at 2.40 to 2.78 Å [2 more O at 3.20 to 3.22 Å]. Fe has 6 O (2 at 2.02, 2 at 2.03 and 2 at 2.05 Å) [FeO₆ octahedron]. O1 has 2 Fe at 2.03 Å (153° apart) and 2 La at 2.40 and 2.52 Å. O2 has 2 Fe at 2.02 and 2.05 Å (154° apart) and 3 La (1 at 2.44, 1 at 2.65 and 1 at 2.78 Å). The shortest La–Fe distance is 3.25 Å, La–La 3.89 Å and Fe–Fe 3.94 Å.", "Formation energy: −2.401 eV per atom, from double hcp La (space group P6_3/mmc), ferromagnetic bcc Fe (space group Im-3m) and O₂ molecules.", "Magnetism: antiferromagnetic, with no net moment. Spins are opposed in all of the Fe–Fe pairs at 3.94 Å and in all at 3.96 Å. The spins form alternating (110) layers, 2.3 Å apart. The pairs that O bridges at over 140° are Fe–O–Fe at 3.94 Å (153°) and 3.96 Å (154°), all opposed. The moments within atomic spheres, whose radii are about 0.4 of each atom's shortest bond and so grow with it, are Fe ±3.56 μB.", "This is the lowest state found from 30 collinear starts. On one structure close to the final one, rougher runs with fewer k-points give the states these energies in meV per Fe, by the share of Fe–Fe pairs that are opposed: this order (all at 3.94 Å and all at 3.96 Å), −195; none at 3.94 Å and all at 3.96 Å, −93; half at 3.94 Å and half at 3.96 Å, −38; none at 3.94 Å and half at 3.96 Å, −31; parallel, 0. With each relaxed and with the full k-points, this state lies 138 meV per Fe below parallel spins. The list leaves out further states, from −27 up. In the list, the states at −93, −38, −31 and 0 are metals.", "Band gap (PBE): 0.70 eV, direct, at the zone-boundary point k = (0, 0.5, 0.5). Here k is in the reciprocal axes of the conventional cell."]}, "run_times": {"this_calculation": ["VASP, PBE single point, 38 runs: from 90 s (20 atoms, 72 k-points, light settings) to 31 min (40 atoms, 32 k-points, spin-polarised, light settings) on 32 vCPUs, summing to 6.2 h.", "The learned potential PET-OMat, finite-difference Hessian to precondition DFT's relaxation, 5 runs (20 atoms): 13 to 18 s each on 4 vCPUs, summing to 72 s.", "VASP, PBE relaxation, 5 runs (20 atoms, spin-polarised): from 10 min (90 k-points, 4 steps) to 81 min (96 k-points, 8 steps) on 32 vCPUs (AMD EPYC), summing to 2.5 h.", "VASP, PBE single point with band energies (20 atoms, 90 k-points, bands at 221 k-points, spin-polarised): 45 min on 32 vCPUs (AMD EPYC).", "Together these used 301 vCPU-hours."]}}